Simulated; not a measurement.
{"step": "RuCl2(CO)3* → RuCl(CO)3* + Cl*", "covered_by": "H*, 14 in the cell, or 13.0 a nm²", "face": "RuAl(100)", "about": "Part of a network of reactions for the thermal atomic layer deposition of RuAl on itself. The slab was cut from the crystal at rev-vdW-DF2's lattice (a = 2.993 Å), and is 8.8 Å thick, with its lowest 57% of atoms held and Al outermost. In rev-vdW-DF2 it had the lowest surface energy of 8 endings of 5 low-index faces that aren't polar, each in its smallest cell, at chemical potentials midway between those of the film's equilibria with its two neighbouring solids. In rev-vdW-DF2's tests of this slab with Cl, CO and an adatom, a finer k-mesh than the energies' moved an energy of adsorption by up to 0.02 eV (0.9%), a wider cell (where the site was the same) by 0.02 eV (0.9%), and more held layers by 0.02 eV (1.2%), where the percentages are of those energies' mean size.", "method": "Plane-wave PAW DFT in our DFT code. rev-vdW-DF2 made the structures and vibrations, from starts that learned potentials proposed, and r²SCAN+rVV10, optB88-vdW and RPBE are single points on those structures. optB88-vdW is close kin to rev-vdW-DF2, so their agreement shows little. RPBE has no dispersion, so it binds large fragments too weakly, to the slab and to each other. A star marks what is adsorbed. Energies are electronic, with no zero-point energy unless they say so. PET-MAD ran with D3 dispersion. The slab is Al48Ru36, with its lowest 48 atoms held, in a cell of 1.07 nm² by 27.5 Å, with a dipole correction. Its k-mesh is 2×2 shifted for structures and 3×3 for energies, which are extrapolated from a Gaussian smearing of 0.2 eV. Each energy had a search for lower electronic states. rev-vdW-DF2's also tested for a magnet, and the other methods have spin only where it found one. In a bond or a structure the slab's atoms are marked (s) and the layer's (l), and z is from the slab's highest atom under the layer alone. Atoms count as bonded within 1.22 times the sum of their covalent radii plus 0.1 Å, and hollows of different stacking aren't told apart. Wavenumbers are with the slab held still, so by the reduced mass the stretch of a bond to one of its atoms is too low, by up to about half where that atom is much the lighter. The layer is held still too, so the stretch of a heavy atom's bond to one of its light atoms can be several times too low. The layer's copies are spectators, and whatever the equation names is added to them. Every structure has that same count, which stay whole on the slab but are arranged anew, and its energy is taken against the layer alone, as its own search arranged it, which needn't be the lowest way. What is added can squeeze the spectators into the rest of a small cell, which can cost more than on a wide face at this coverage. Only a metal atom that is added, bare or in a complex, may bond to spectators, and not if one of its ligands is their like. Any other bond to one counts as another species, and so as another step. Whether such a layer would form, or last at a process's temperature, isn't tested here. Each reactant and product is at its lowest found, in a cell of its own with the whole layer. But RuCl2(CO)3* was sought by landing the free molecule, so a lower form may lie behind a barrier. A path may pass through such a form, and the values still count from the given one.", "the_layer_alone_in_rev-vdW-DF2": {"copies_by_their_bonds": {"H to 1 Ru": 8, "H to 1 Al": 6}}, "search": "The learned potential PET-MAD began 18 scans and 40 guesses with the bonds half made, tried tops in 64 further arrangements of the spectators, and refined the lowest. DFT tried 2 of its lowest paths, and a lower one may exist. Moves between sites, of the spectators too, are taken to be faster than the step.", "known_errors": ["Against 15 barriers of small molecules on Ru, Rh, Ir and NiAl, derived from measurements (three are those of functionals that match molecular beams, one of them RPBE), the mean absolute error was 0.41 eV (46% of the mean size) in rev-vdW-DF2, 0.50 (55%) in r²SCAN+rVV10, 0.35 (39%) in optB88-vdW and 0.16 (18%) in RPBE. On average rev-vdW-DF2 put the 7 from the gas 0.56 eV (77%) too low, the 5 splittings on the surface 0.29 eV (31%) too low and the 3 recombinations 0.28 eV (22%) too high. In rev-vdW-DF2, 29 differences between them of over 0.2 eV (0.87 on average) were 58% off, and 86% had the right sign. So rev-vdW-DF2 missed our pass mark (0.2 eV and 25%, with differences under 50% off and 85% right in sign). RPBE met it. Trends between faces are barely tested. No measured case had a halogen, a precursor or a large ligand, or was on Mo or a silicide.", "In all 26 whole reactions that were checked against tabulated enthalpies (of metal halides, carbonyls and RuO₄), all four methods put the way from the gaseous precursor to the film too far uphill, by a mean 1.6 to 1.9 eV a molecule (47% to 57% of the mean size). Their spread doesn't show this error, and how it's shared among the steps is unknown.", "That check is of clean faces. Among spectators only two values were checked, water's binding among O on Ru and CO's barrier to burning among O on Rh (with 0.44 of a layer, against the measured 0.5), and the mean absolute error was 0.18 eV (20% of the mean size) in rev-vdW-DF2, 0.33 (37%) in r²SCAN+rVV10, 0.18 (21%) in optB88-vdW and 0.27 (30%) in RPBE. These are too few for a pass.", "A lower arrangement may exist. A fragment that is no step's reactant has seldom had such a start.", "Of 161 random states and tops on covered faces, a search twice as long from another seed found one lower by over 0.1 eV for 29 (18%), by 1.12 eV at most, and only a higher one for 25. It found one for 1 of the 2 that had none.", "In 14 random cases with no spin in the narrower cells, VASP's r²SCAN+rVV10 gave the saddles' heights over their two ends within 0.008 eV of this program's on average (1.0% of their mean size), and 0.04 eV at worst."], "outcome": "The top is a saddle that was converged on DFT's forces, with a negative curvature along its mode. DFT relaxations from its two sides gave the structures before and after it. Those could stop at 0.05 eV/Å, so either may be a shelf and no true minimum.", "top_above_the_reactants_eV": {"covered": {"rev-vdW-DF2": 0.27, "r²SCAN+rVV10": 0.48, "optB88-vdW": 0.21, "RPBE": 0.21, "range": "0.27 eV, 92% of their mean size (0.27 eV without RPBE)"}}, "top_above_the_free_molecule_eV": {"covered": {"rev-vdW-DF2": -4.53, "r²SCAN+rVV10": -4.78, "optB88-vdW": -4.64, "RPBE": -2.78, "range": "2.00 eV, 48% of their mean size (0.25 eV without RPBE)", "signs": "agree"}}, "rates": {"about": "By transition-state theory, at kT/h over the highest in free energy of the top and the two sides, with no tunnelling, diffusion or count of equivalent paths. Where two fragments meet, a constant is per site, and is to be multiplied by both coverages. The adsorbate's atoms vibrate harmonically on a rigid slab, with imaginary modes and those under 50 cm⁻¹ raised to that, which understates the entropy of what is loosely bound. They leave out the layer's own vibrations and the entropy of its arrangements. The products apart have no energy here, so no rise to them is counted.", "°C": [200, 300, 400], "forward": {"rev-vdW-DF2_zero_point_change_to_the_top_eV": -0.03, "rev-vdW-DF2_prefactor_over_the_top_at_300_°C_per_s": "3.7e+12", "log10_rate_constant_per_s": {"rev-vdW-DF2": [10.1, 10.5, 10.8], "r²SCAN+rVV10": [7.8, 8.7, 9.2], "optB88-vdW": [10.7, 11.0, 11.3], "RPBE": [10.7, 11.0, 11.3], "range": [2.9, 2.3, 2.1], "range_without_RPBE": [2.9, 2.3, 2.1]}}, "from_the_gas": {"about": "Of an ideal gas that is trapped at every collision, and then either leaves or takes this step, on 15 sites a nm². It assumes a free way to where the path begins, which may be a ready hole in the layer, so the real chance may be orders of magnitude lower.", "collisions_per_site_and_s_at_10_Pa": [5000.0, 4600.0, 4200.0], "log10_chance_per_collision_if_the_way_in_is_free": {"rev-vdW-DF2": [0.0, 0.0, 0.0], "r²SCAN+rVV10": [0.0, 0.0, 0.0], "optB88-vdW": [0.0, 0.0, 0.0], "RPBE": [0.0, 0.0, 0.0], "range": [0.0, 0.0, 0.0], "range_without_RPBE": [0.0, 0.0, 0.0]}}}, "in_rev-vdW-DF2": {"apart": {"RuCl2(CO)3*": "Ru to 1 Al; O to 1 Al (×2); Cl to 1 Al (×2)"}, "along_the_path": {"before": {"eV_against_the_top_on_the_structures_mesh": -0.23, "parting_Ru1–Cl8_Å": 2.54, "bonded": "Ru to 1 Al; O to 1 Al (×2); Cl to 1 Al (×2)"}, "top": {"eV_against_the_top_on_the_structures_mesh": 0.0, "parting_Ru1–Cl8_Å": 3.95, "bonded": "Ru to 1 Al; O to 1 Al (×2); Cl to 1 Al (×2)"}, "after": {"eV_against_the_top_on_the_structures_mesh": -0.09, "parting_Ru1–Cl8_Å": 4.69, "bonded": "Ru to 1 Al; O to 1 Al (×2); Cl to 2 Al; Cl to 1 Al"}}, "at_the_top": {"bonds_to_the_slab_Å": {"Ru1–Al(s)": [2.6], "O5–Al(s)": [1.91], "O7–Al(s)": [1.91], "Cl8–Al(s)": [2.21], "Cl9–Al(s)": [2.25]}, "own_bonds_Å": {"Ru1–C2": 2.01, "C2–O3": 1.15, "Ru1–C4": 1.81, "C4–O5": 1.23, "Ru1–C6": 1.8, "C6–O7": 1.23, "Ru1–Cl9": 2.64}, "bader_charge_e": -2.72, "bader_charges_e": {"Ru1": 0.32, "C2": 0.95, "O3": -1.08, "C4": 0.66, "O5": -1.32, "C6": 0.58, "O7": -1.31, "Cl8": -0.79, "Cl9": -0.73}, "work_function_eV": {"the_layer_alone": 5.17, "with_it": 5.68}, "wavenumbers_cm-1": "25i 36 46 69 85 92 94 132 164 175 188 256 275 282 298 314 343 372 388 435 510 564 577 615 1551 1569 2038", "to_the_nearest_spectators_Å": ["C6–H(l) 2.40", "C4–H(l) 2.42", "C6–H(l) 2.58"], "structure_Å": "Ru1 0.00 0.00 2.53; C2 -0.35 -0.24 4.50; O3 -0.38 -0.37 5.63; C4 0.91 1.53 2.21; O5 1.76 2.26 1.72; C6 1.27 -1.20 2.10; O7 2.30 -1.75 1.72; Cl8 -2.22 -3.21 1.93; Cl9 -2.41 0.98 2.10; Al(s) 0.04 -0.24 -0.06; Al(s) 1.79 2.29 -0.18; Al(s) 2.65 -1.86 -0.15; Al(s) -1.66 -2.66 -0.14; Al(s) -2.37 1.34 -0.12; H(l) 0.44 -2.38 0.18; H(l) -0.33 1.92 0.17; H(l) 2.14 0.26 0.17"}}, "notes": ["On the clean face's lowest proposed path DFT found no saddle, as it only falls towards the products, so there is no top to compare."], "doubts": ["The barrier to getting through the layer from the gas has no estimate here, and may be what limits this step.", "Some of these results are doubtful; see the notes after them."], "notes_on_the_results": {"doubts": ["On PET-MAD 17 of 56 starts of RuCl2(CO)3* broke up, so it may split where it reaches the slab, as most of those starts put it in a ready hole in the layer. Its state is only the lowest that stayed whole."]}, "run_times": ["a search for a fragment's layers with the learned potential PET-MAD (109 atoms): 948 s on 16 vCPUs (AMD EPYC).", "anneals by molecular dynamics, and relaxations with a learned potential, and not DFT (98 atoms): 107 s on one shared H100.", "relaxations with a learned potential, and not DFT (98 atoms): 1 s on one shared H100.", "rev-vdW-DF2 relaxation of a slab in our DFT code, 5 runs (98 atoms): 33 to 50 s each on 16 vCPUs (AMD EPYC).", "rev-vdW-DF2 single point on a slab in our DFT code, with a search for lower electronic states, 4 runs (98 to 107 atoms): 29 to 323 s each on 16 vCPUs (AMD EPYC, Intel Xeon).", "a search for a fragment's poses with the learned potential PET-MAD (93 atoms): 1,838 s on 16 vCPUs (Intel Xeon).", "a search for a step's saddles with the learned potential PET-MAD, 2 runs (93 to 107 atoms): 855 to 1,945 s each on 16 vCPUs (AMD EPYC, Intel Xeon).", "a search for a fragment's poses among spectators with the learned potential PET-MAD (107 atoms): 962 s on 16 vCPUs (AMD EPYC).", "rev-vdW-DF2 search for a saddle and its ends in our DFT code, with the learned potential PET-MAD choosing the steps (107 atoms): 773 s on 16 vCPUs (AMD EPYC).", "r²SCAN+rVV10 single point on a slab in our DFT code, with a search for lower electronic states, 2 runs (98 to 107 atoms): 162 to 492 s each on 16 vCPUs (Intel Xeon).", "optB88-vdW single point on a slab in our DFT code, with a search for lower electronic states, 2 runs (98 to 107 atoms): 54 to 81 s each on 16 vCPUs (Intel Xeon).", "RPBE single point on a slab in our DFT code, with a search for lower electronic states, 2 runs (98 to 107 atoms): 36 to 52 s each on 16 vCPUs (AMD EPYC).", "rev-vdW-DF2 force constants of an adsorbate by finite differences in our DFT code, 2 runs (107 atoms): 293 to 852 s each on 16 vCPUs (AMD EPYC, Intel Xeon)."]}